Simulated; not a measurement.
{"formula": "Hf2ZrTiN", "space_group": "P4/mmm", "property": "Bader charges", "method": {"name": "r²SCAN, with Bader's analysis of the density", "program": "our DFT code", "known_error": "In our tests on over 100 crystals, our DFT code's and VASP's mean charges of an element differed by 0.01 e in the median, and by about 0.3 e at most, in perchlorates, where our DFT code's match a calculation with all the electrons."}, "notes": ["A Bader charge is not an oxidation state: in a salt it's usually smaller, and in an alloy it also counts how the atoms share the space.", "Our own script averages the atoms' charges, and gives any maximum of the density on a bond between two like atoms of a non-metal or metalloid to those atoms.", "Electrons between the atoms, as in an electride, count as an atom's unless the density has a maximum there.", "The values leave out spin–orbit coupling."], "values": {"mean_charges_e": {"Hf": 0.58, "Zr": 0.12, "Ti": 0.77, "N": -2.05}, "mean_basin_volumes_Å3": {"Hf": 19.3, "Zr": 21.2, "Ti": 14.3, "N": 12.2}}, "structure": {"cell": {"a": 4.547, "c": 4.175}, "sites": [["Hf", "2e", 0, 0.5, 0.5], ["Zr", "1a", 0, 0, 0], ["Ti", "1c", 0.5, 0.5, 0], ["N", "1d", 0.5, 0.5, 0.5]], "relaxed_in": "r²SCAN", "starting_structure": "a calculated one from the Alexandria database"}, "ground_state": {"method": "r²SCAN", "program": "our DFT code", "energy_above_hull_meV_per_atom": 117, "magnetic_order": "none"}, "run_times": {"this_property": ["Our DFT code, r²SCAN single point with Bader charges (5 atoms, 1,008 k-points): 28 s on 4 vCPUs (Intel Xeon)."]}}